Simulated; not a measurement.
{"formula": "NiFe3V2(PO4)6", "space_group": "P1", "property": "band gap and magnetic moments under pressure", "method": {"name": "r²SCAN+U (U = 2.4 eV on Ni, 2.5 eV on Fe and 1 eV on V), from cells of slightly less and more volume with the shape and atoms relaxed, at 0 K", "program": "dft", "known_error": "In our tests of r²SCAN on nine mostly stiff crystals without moments, the gap's dE/d ln V was on average 1.0 eV from the measured one and its dE/dP 7 meV per GPa, though a soft crystal's error per GPa can be many times that, and those tests say nothing of a magnet's slopes."}, "notes": ["The remaining notes are on the crystal's structure and ground state.", "In our tests on oxides, the gap in r²SCAN with a U missed measured ones by 0.5 eV on average, and was about as often too wide as too narrow.", "r²SCAN+U can choose the wrong magnetic order, or give one to a crystal that really has none.", "With a U, an order of the d orbitals can distort a crystal far more than it really does."], "caution": "The crystal's structure or ground state is in some doubt; see the notes after the results.", "structure": {"cell": {"a": 8.231, "b": 8.255, "c": 8.288, "alpha": 62.53, "beta": 62.58, "gamma": 62.77}, "sites": [["Ni", "1a", 0, 0, 0], ["Fe", "1a", 0.2099, 0.2087, 0.2063], ["Fe", "1a", 0.5016, 0.5021, 0.503], ["Fe", "1a", 0.7101, 0.7085, 0.707], ["V", "1a", 0.3574, 0.3569, 0.3558], ["V", "1a", 0.8571, 0.8567, 0.8562], ["P", "1a", 0.1055, 0.4054, 0.8069], ["P", "1a", 0.3074, 0.9063, 0.6034], ["P", "1a", 0.4037, 0.8064, 0.1045], ["P", "1a", 0.6048, 0.3044, 0.9041], ["P", "1a", 0.8069, 0.1048, 0.404], ["P", "1a", 0.9063, 0.6045, 0.3043], ["O", "1a", 0.0296, 0.2548, 0.8441], ["O", "1a", 0.1006, 0.9133, 0.7535], ["O", "1a", 0.1124, 0.457, 0.2863], ["O", "1a", 0.179, 0.3659, 0.9627], ["O", "1a", 0.2554, 0.4309, 0.602], ["O", "1a", 0.2547, 0.8412, 0.0283], ["O", "1a", 0.2899, 0.1113, 0.4544], ["O", "1a", 0.3576, 0.7521, 0.5241], ["O", "1a", 0.3608, 0.9618, 0.18], ["O", "1a", 0.4266, 0.6003, 0.2561], ["O", "1a", 0.4569, 0.2855, 0.1079], ["O", "1a", 0.4617, 0.8646, 0.6807], ["O", "1a", 0.5275, 0.3506, 0.7497], ["O", "1a", 0.5997, 0.2548, 0.4283], ["O", "1a", 0.6137, 0.7961, 0.9531], ["O", "1a", 0.6812, 0.461, 0.8598], ["O", "1a", 0.752, 0.5247, 0.3519], ["O", "1a", 0.7568, 0.0985, 0.9121], ["O", "1a", 0.7964, 0.9523, 0.6128], ["O", "1a", 0.8433, 0.0296, 0.2544], ["O", "1a", 0.8623, 0.6805, 0.4598], ["O", "1a", 0.9142, 0.7557, 0.0988], ["O", "1a", 0.9519, 0.6146, 0.7964], ["O", "1a", 0.9627, 0.1806, 0.3629]], "relaxed_in": "r²SCAN+U (U = 2.4 eV on Ni, 2.5 eV on Fe and 1 eV on V)", "starting_structure": "a calculated one from the Alexandria database"}, "values": {"gap_slope_with_pressure_meV_per_GPa": null, "gap_slope_with_log_volume_eV": null, "least_direct_gap_slope_with_log_volume_eV": null, "log_moment_slope_with_log_volume": null, "hydrostatic_bulk_modulus_GPa": null}, "ground_state": {"method": "r²SCAN+U", "program": "dft", "energy_above_hull_meV_per_atom": 79, "band_gap_eV": 0.63, "magnetic_order": "ferrimagnetic"}, "notes_on_the_results": {"notes": ["Under pressure the cell has a strain that costs next to nothing, so no slope is given.", "The remaining notes are on the crystal's structure and ground state.", "The crystal's structure is within 0.1 Å of space group R3.", "The crystal's relaxation began in space group R3 with 36 atoms in the primitive cell, and didn't keep that symmetry."]}, "run_times": {"this_property": ["r²SCAN+U relaxation in a fixed cell, 7 runs (36 atoms, 5×5×5 k-mesh, spin-polarised): from 4.3 min (1 step) to 27 min (12 steps) on 16 vCPUs, summing to 2.0 h."]}}